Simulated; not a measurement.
{"formula": "Y2Ga2Al", "space_group": "C2/m", "property": "plasma frequency and Fermi velocity", "method": {"name": "r²SCAN", "program": "The DFT code and BoltzTraP2 26.3.1", "known_error": "In our tests on 28 metals, its plasma frequencies missed the measured ones by 13% in the median and were mostly too high, most of all in the magnets Fe and FeSn, at 1.7 and 2.6 times the measured."}, "notes": ["BoltzTraP2 interpolated the bands from 1990 irreducible k-points. The sums over the Fermi surface are at 300 K, without spin–orbit coupling. The plasma frequency is Drude's, unscreened. All electrons are taken to have one mean free path λ, which isn't calculated. Correlations that make electrons heavier are left out.", "These are the figures of the magnetic order that is given, and can change much with that order."], "caution": "The crystal's structure or ground state is in some doubt; see the notes after the results.", "structure": {"cell": {"a": 10.929, "b": 4.32, "c": 10.432, "beta": 118}, "sites": [["Y", "4i", 0.0054, 0, 0.1788], ["Y", "4i", 0.1839, 0, 0.602], ["Ga", "4i", 0.362, 0, 0.9349], ["Ga", "4i", 0.4781, 0, 0.6128], ["Al", "4i", 0.2839, 0, 0.1484]], "relaxed_in": "r²SCAN", "starting_structure": "a calculated one from the Alexandria database"}, "values": {"plasma_frequency_eV": 2.31, "rms_fermi_velocity_1e5_m_per_s": 3.08, "resistivity_times_mean_free_path_1e-16_ohm_m2": 31.4, "lowest_plasma_frequency_eV": 2.26, "highest_plasma_frequency_eV": 2.36, "resistivity_times_mean_free_path_along_best_axis_1e-16_ohm_m2": 28.4, "resistivity_times_mean_free_path_along_worst_axis_1e-16_ohm_m2": 33.8, "spin_polarisation_of_current_percent": 13}, "ground_state": {"method": "r²SCAN", "program": "dft", "energy_above_hull_meV_per_atom": 14, "magnetic_order": "ferromagnetic"}, "notes_on_the_results": {"notes": ["The plasma frequency is 2.36 eV at 9° from the normal to the bc plane, 2.31 along b and 2.26 at 9° from c, with a root mean square of 2.31.", "The resistivity times λ is 28.4 × 10⁻¹⁶ Ω m² along b, 32.5 at 5° from the normal to the bc plane and 33.8 at 5° from c, with a harmonic mean of 31.4.", "The mean plasma frequency is 1.74 eV for the majority spin and 1.52 eV for the minority spin, which add in squares. In these sums the two spins have 0.19 and 0.28 states per eV and atom, with root-mean-square velocities of 3.69 and 2.60 × 10⁵ m/s. With one relaxation time, the current's spin polarisation is 13%, in favour of the majority spin.", "The remaining notes are on the crystal's structure and ground state.", "Another structure of this formula, one from Alexandria in space group P4/mbm, lies 11 meV per atom below the crystal.", "DFT often gives a metal weak moments that the real one lacks, so this one's may not be real."]}, "run_times": {"this_property": ["r²SCAN single point with band energies, 8 runs (10 atoms, 480 k-points, spin-polarised): from 40 s (bands at 128 k-points) to 62 s (bands at 995 k-points) on 16 vCPUs (AMD EPYC), summing to 6.7 min.", "BoltzTraP2, band interpolation and Boltzmann transport, 4 runs (10 atoms): from 4 s (11 bands, 128 irreducible k-points) to 25 s (12 bands, 1,990 irreducible k-points) on 4 vCPUs (AMD EPYC), summing to 41 s.", "Together these used 1.8 vCPU-hours."]}}